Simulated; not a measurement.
{"formula": "KNa2SmI6", "space_group": "R3", "property": "refractive index and optical absorption", "method": {"name": "r²SCAN+rVV10 by independent particles, moved to HSE06's gap, without excitons, local fields, phonons or spin–orbit coupling", "program": "our DFT code", "known_error": "We have no test with 4f electrons held in the core, and in our tests on 54 other crystals with direct gaps over 1.2 eV, it missed the refractive index measured below the gap by 3% on average."}, "notes": ["If p, d or f levels of I form a band edge, spin–orbit coupling mixes them, which can brighten a weak or forbidden transition, though not one that parity forbids. The 4f electrons of Sm are held in the core, so every transition from or to them is missing, and the real crystal can absorb light below these onsets.", "The onsets rest on HSE06's gap, which is too narrow in such halides, and leave out excitons, which lower a real edge and so take back part of that error. In our tests on five, that gap lay from 1.5 eV under the measured edge of absorption to 0.3 above it.", "The remaining notes are on the crystal's structure and ground state.", "Sm is calculated as trivalent, with its 4f electrons held in the core, so their moment and levels are left out. Its PAW file is pslibrary's, regenerated with an added f projector that was set by agreement with VASP.", "Sm's empty 4f level may really lie below the conduction band, and narrow the gap.", "The gap in r²SCAN+rVV10 is usually too narrow, unless a real 4f level lies inside it.", "With spin–orbit coupling a gap in r²SCAN+rVV10 is usually too narrow, so it needn't be nearer the real one than the gap without.", "The ground state's values with spin–orbit coupling are our DFT code's without it, plus the changes that VASP finds in r²SCAN, since our DFT code can't add it with our PAW files that hold 4f electrons in the core."], "caution": "Some of these results are doubtful; see the notes after them.", "values": {"refractive_index_at_long_wavelengths": 1.89, "electronic_permittivity": 3.56, "refractive_index_at_589_nm": 1.95, "birefringence_at_long_wavelengths": 0.004, "birefringence_at_589_nm": 0.005, "abbe_number": 20, "onset_of_direct_absorption_at_1_per_μm_eV": 4.46, "onset_above_band_gap_eV": 0.07, "onset_of_direct_absorption_at_10_per_μm_eV": 4.48, "direct_absorption_at_589_nm_per_μm": 0, "efficiency_of_an_ideal_solar_cell_0.5_μm_thick_by_direct_absorption_percent": 0.0}, "structure": {"cell": {"a": 8.012, "c": 22.07}, "sites": [["K", "3a", 0, 0, 0], ["Na", "3a", 0, 0, 0.1878], ["Na", "3a", 0, 0, 0.6994], ["Sm", "3a", 0, 0, 0.513], ["I", "9b", 0.0108, 0.3375, 0.1051], ["I", "9b", 0.0543, 0.7073, 0.2672]], "relaxed_in": "r²SCAN+rVV10", "starting_structure": "a calculated one from the Alexandria database"}, "ground_state": {"method": "r²SCAN+rVV10", "program": "our DFT code", "energy_above_hull_meV_per_atom": 37, "magnetic_order_without_4f_moments": "none"}, "notes_on_the_results": {"notes": ["Every transition is moved up by 0.62 eV, which makes the least direct gap 4.46 eV, as in HSE06. The band gap in HSE06 is 4.39 eV, and without phonons nothing is absorbed between the two.", "The transition across r²SCAN+rVV10's least direct gap, at Γ, is weak: its Kane energy 2|p|²/m is 0.79 eV, as a mean over polarisations (0.00 across c and 2.4 along c). The first transition at that point whose mean Kane energy is 1 eV or more lies 0.17 eV higher. But absorption is strong just above that gap, so the transition across the least direct gap doesn't describe the edge.", "Up to 11 eV, the mean ε₂, smoothed by 0.1 eV, has peaks of 4.5 at 4.9 eV and 5.9 at 7.6 eV.", "Spin–orbit coupling, which is left out, narrows the least direct gap by an estimated 0.34 eV, and may move the onsets by as much.", "The remaining notes are on the crystal's structure and ground state.", "The ground state's band edges weren't searched for again with spin–orbit coupling, so its gap with that may be too wide."]}, "run_times": {"this_property": ["Our DFT code, HSE06 single point with band energies (10 atoms, 16 k-points, bands at 2 k-points): 39 s on 16 vCPUs (AMD EPYC).", "Our DFT code, r²SCAN+rVV10 single point with independent-particle optics (10 atoms, 50 k-points, 144 bands, k·p interpolation between the k-points): 66 s on 4 vCPUs (Intel Xeon).", "Our DFT code, r²SCAN+rVV10 single point with independent-particle optics (10 atoms, 50 k-points, 1 k-point for the optics, 37 empty bands): 70 s on 4 vCPUs (Intel Xeon).", "Together these used 19 vCPU-minutes."]}}